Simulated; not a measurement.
{"formula": "MoNCl3", "space_group": "P-1", "property": "one free layer's structure and bands, and the energy to peel it off the crystal", "method": {"name": "r²SCAN+rVV10, with HSE06 for the gap that is marked so", "program": "dft", "known_error": "In our tests its exfoliation energies lay within the wide scatter of measurements for three crystals and 35% under the one measurement for a fourth, the gaps of 11 monolayers were on average a fifth narrower than tunnelling spectra give on a substrate (which itself narrows them), and the ionisation energies of three dichalcogenides were within 0.15 eV of the usual values on a substrate, so that with the narrow gaps their affinities came out 0.4 to 0.6 eV too large, while wide-gap BN's ionisation energy was 1.5 eV too small. Those tests were all without HSE06."}, "notes": ["The layer's values leave out spin–orbit coupling.", "The shortest contact between the crystal's layers is Cl–Cl.", "The layer was relaxed with about 14 Å of vacuum between its images, keeping its symmetry, and wasn't tested for distortions or unstable vibrations. Its cell is converged to about 0.3% by its stress, with any steps made between relaxations in fixed cells.", "The space group and the ground state are the bulk crystal's, as are the sizes of the errors in the later notes, though their warnings about the method hold for the layer too.", "The remaining notes are on the crystal's structure and ground state.", "The gap of a halide in r²SCAN+rVV10 is typically 25 to 35% too narrow, by our tests."], "caution": "Some of these results are doubtful; see the notes after them.", "values": {"exfoliation_energy_meV_per_Å2": 10.5, "exfoliation_energy_meV_per_atom": 38, "layer_band_gap_eV": 1.99, "layer_gap_is_direct": true, "layer_valence_top_at": "Γ", "layer_conduction_bottom_at": "Γ", "layer_band_gap_hse06_eV": 2.83, "layer_ionisation_energy_eV": 8.03, "layer_electron_affinity_eV": 6.04, "layer_magnetic_order": "none", "layer_thickness_between_outermost_nuclei_Å": 5.97, "layer_strain_when_freed_percent": {"least": 0.0, "greatest": 0.5}, "layer_spacing_in_the_crystal_Å": 6.71, "shortest_contact_between_layers_Å": 3.3}, "structure": {"free_layer": {"layer_group_in_its_standard_setting": "p-1", "cell": {"a": 8.141, "b": 9.116, "gamma": 98.48}, "columns": ["element", "x", "y", "height_Å"], "atoms": [["Mo", 0.691, 0.413, -0.9], ["Mo", 0.9453, 0.7774, -0.031], ["Mo", 0.0547, 0.2226, 0.031], ["Mo", 0.309, 0.587, 0.9], ["N", 0.8517, 0.3279, -0.476], ["N", 0.8077, 0.6258, -0.32], ["N", 0.1923, 0.3742, 0.32], ["N", 0.1483, 0.6721, 0.476], ["Cl", 0.7709, 0.496, -2.984], ["Cl", 0.0725, 0.2049, -2.249], ["Cl", 0.0761, 0.7964, -2.068], ["Cl", 0.5046, 0.219, -1.608], ["Cl", 0.4267, 0.586, -1.282], ["Cl", 0.7912, 0.9669, -0.486], ["Cl", 0.2088, 0.0331, 0.486], ["Cl", 0.5733, 0.414, 1.282], ["Cl", 0.4954, 0.781, 1.608], ["Cl", 0.9239, 0.2036, 2.068], ["Cl", 0.9275, 0.7951, 2.249], ["Cl", 0.2291, 0.504, 2.984]], "relaxed_in": "r²SCAN+rVV10"}, "bulk_crystal": {"cell": {"a": 7.739, "b": 8.116, "c": 9.103, "alpha": 98.79, "beta": 107.49, "gamma": 110.38}, "sites": [["Mo", "2i", 0.0167, 0.0608, 0.228], ["Mo", "2i", 0.1339, 0.3611, 0.6324], ["N", "2i", 0.0654, 0.2177, 0.3942], ["N", "2i", 0.0633, 0.1723, 0.692], ["Cl", "2i", 0.0794, 0.2371, 0.0559], ["Cl", "2i", 0.1928, 0.6519, 0.4824], ["Cl", "2i", 0.2261, 0.5831, 0.8602], ["Cl", "2i", 0.3157, 0.037, 0.2959], ["Cl", "2i", 0.324, 0.0464, 0.8838], ["Cl", "2i", 0.451, 0.403, 0.6611]], "relaxed_in": "r²SCAN+rVV10", "starting_structure": "a measured one from the Crystallography Open Database"}}, "ground_state": {"method": "r²SCAN+rVV10", "program": "dft", "energy_above_hull_meV_per_atom": 123, "magnetic_order": "none"}, "notes_on_the_results": {"notes": ["Where the edges lie is less sure than the gap, since other valleys may come close.", "In HSE06, by the DFT code, at the same positions and without spin–orbit coupling, the layer's gap is 2.83 eV, direct or nearly so. The crystal's gap in HSE06 is 2.69 eV."]}, "run_times": {"this_property": ["r²SCAN+rVV10 single point, 12 runs (20 atoms): from 6 s (36 k-points) to 11 s (9 k-points, cell with vacuum) on 16 vCPUs (AMD EPYC), summing to 1.8 min.", "r²SCAN+rVV10 relaxation in a fixed cell, 5 runs (20 atoms, 9 k-points, cell with vacuum): from 15 s to 19 s (both of those: 7 steps) on 16 vCPUs (AMD EPYC), summing to 86 s.", "r²SCAN+rVV10 single point with band energies, 2 runs (20 atoms, 9 k-points, cell with vacuum): 21 s (bands at 29 k-points) and 29 s (bands at 54 k-points) on 16 vCPUs (AMD EPYC).", "HSE06 single point with band energies, 2 runs (20 atoms, bands at 5 k-points): 32 s (3×3×3 k-mesh) and 44 s (4 k-points, cell with vacuum) on 32 vCPUs (AMD EPYC).", "Together these used 1.8 vCPU-hours."]}}